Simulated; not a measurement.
{"series": "Interstitial H at the dislocations of AlP", "what_changes": "the dislocation", "about": "These values are gathered from the members' own records, and the series may have further members that aren't given here. A pair of members is compared in the methods that have both. The methods disagree on it if two put it in opposite orders, each by more than any stated margin, and it's otherwise too close to tell if one is within that margin. Signs are counted likewise. A percentage is null where the mean size is within the margin. Agreement between methods doesn't show that they're right.", "quantities": [{"quantity": "the binding energy at the best place found, with the Fermi level at mid-gap unless a note says otherwise, in eV (positive for attraction)", "methods_and_checks": ["Plane-wave PAW DFT, on periodic arrays of dislocations 1 to 4 nm apart. r²SCAN relaxed the structures, and the other methods are single points. This kind of calculation missed its small check against measurements. In Si, r²SCAN binds neutral O 44% and neutral B 90% more strongly than measured, and neutral Au 53% more weakly, though measurements average over sites. A weaker check of sites, mostly against images of nitride alloys, passed with 9 of 10: in eight cases in GaN, AlN and diamond (four from one experiment) r²SCAN puts the solute on the observed side of the core, as its size alone would, and in GaN it picks the dislocation that gathers more Al, but not the one that gathers more Mg. Binding energies in other hosts, and the charge levels, are unchecked."], "members": [{"member": "30° Shockley partial (Al core)", "note": "Its charge is +1 at the core and +1 in the perfect crystal. Its Fermi level is 55% of the way up the gap. In HSE06 the clean cell would itself take up charge at that Fermi level, so the neutral line isn't the true reference there. Its record lists other doubts.", "r²SCAN": 2.34, "HSE06": 2.24, "dielectric-dependent r²SCAN hybrid": 2.39}, {"member": "30° Shockley partial (P core)", "note": "Its charge is −1 at the core and +1 in the perfect crystal. In r²SCAN the clean cell would itself take up charge at that Fermi level, so the neutral line isn't the true reference there. Its record lists other doubts.", "r²SCAN": 1.39, "HSE06": 1.1, "dielectric-dependent r²SCAN hybrid": 1.3}], "agreement": {"margin": 0.03, "all methods": {"on_each_member's_sign": {"agree": 2, "disagree": 0}, "on_each_pair's_order": {"agree": 1, "disagree": 0}}, "HSE06 against r²SCAN": {"on_each_member's_sign": {"agree": 2, "disagree": 0}, "on_each_pair's_order": {"agree": 1, "disagree": 0}, "mean_difference": -0.195, "mean_absolute_difference_as_percent_of_the_mean_size": 10.5, "mean_absolute_difference_in_changes_between_members_as_percent_of_their_mean_size": 20.0}, "dielectric-dependent r²SCAN hybrid against r²SCAN": {"on_each_member's_sign": {"agree": 2, "disagree": 0}, "on_each_pair's_order": {"agree": 1, "disagree": 0}, "mean_difference": -0.02, "mean_absolute_difference_as_percent_of_the_mean_size": 3.8, "mean_absolute_difference_in_changes_between_members_as_percent_of_their_mean_size": 14.7}}}]}